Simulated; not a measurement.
{"formula": "Pd2AsTe", "space_group": "P2_1/c", "property": "orbital make-up of the electronic states", "method": {"name": "r²SCAN, with Löwdin's projections of the states", "program": "our DFT code", "known_error": "In our tests on 61 crystals, our DFT code and VASP agreed within 0.05 eV on a centre and 1 point on a share nine times in ten, but another choice of orbitals often changes a share by 10 to 60% of itself, and typically moves a centre by 0.1 eV, or by 0.3 for an early metal's d and 0.7 for a metal's p."}, "notes": ["Our DFT code projects the states on free atoms' orbitals, made orthogonal by Löwdin's method, and our own script averages over energy, so counts and shares are approximate.", "A shell's centre is the mean energy of the middle 80% of its filled states, over all its element's atoms, and its marks are the means around their 10% and 90% points. Its count includes its share of the bonds, so a formally empty shell has one too.", "Energies are from the Fermi level, and states are counted down to −12 eV, or −17 for As 4s, As 4p, Te 5s and Te 5p. A shell may have gaps between its marks, so its centre is a mean and needn't be a level. Weight in a distant band can pull a mark far out, and the centre too.", "Densities of states are of both spins, and are converged to about 5%, except beside narrow peaks and in dips. Those at the Fermi level are averaged over about 0.1 eV, so beside a steep edge they take in its tail.", "The rest of the states lies in shells that aren't named, such as most elements' outer s, or in no orbital, as between the atoms. Most metals' empty p shells aren't projected on, so their neighbours' counts and shares take in part of that weight.", "These states are calculated without spin–orbit coupling, which would split Te 5p."], "caution": "The crystal's structure or ground state is in some doubt; see the notes after the results.", "values": {"filled_shells": {"Pd 4d": {"electrons_per_atom": 9.2, "centre_eV": -3.49, "lower_mark_eV": -5.4, "upper_mark_eV": -1.7}, "As 4s": {"electrons_per_atom": 1.7, "centre_eV": -11.38, "lower_mark_eV": -12.8, "upper_mark_eV": -4.0}, "As 4p": {"electrons_per_atom": 3.4, "centre_eV": -4.16, "lower_mark_eV": -6.3, "upper_mark_eV": -0.8}, "Te 5s": {"electrons_per_atom": 1.8, "centre_eV": -11.95, "lower_mark_eV": -13.1, "upper_mark_eV": -6.0}, "Te 5p": {"electrons_per_atom": 4.1, "centre_eV": -3.86, "lower_mark_eV": -6.2, "upper_mark_eV": -0.9}}, "states_at_the_fermi_level_per_eV_per_atom": 0.48, "mean_states_per_eV_per_atom_in_ranges_from_the_fermi_level": {"−1.5 to 0 eV": 0.54, "−0.3 to 0 eV": 0.48, "0 to 0.3 eV": 0.44, "0 to 1.5 eV": 0.46}, "shares_at_the_fermi_level_percent": {"Pd 4d": 36, "Te 5p": 27, "As 4p": 26, "As 4s": 4, "Te 5s": 2, "the rest": 5}, "states_at_the_fermi_level_per_eV_per_atom_of_its_element": {"Pd 4d": 0.34, "As 4s": 0.082, "As 4p": 0.5, "Te 5s": 0.031, "Te 5p": 0.52}}, "structure": {"cell": {"a": 8.248, "b": 6.546, "c": 5.889, "beta": 97.22}, "sites": [["Pd", "4e", 0.107, 0.2041, 0.0101], ["Pd", "4e", 0.3191, 0.7188, 0.5708], ["As", "4e", 0.106, 0.5774, 0.8205], ["Te", "4e", 0.3659, 0.0813, 0.7766]], "relaxed_in": "r²SCAN", "starting_structure": "a calculated one from the Alexandria database"}, "ground_state": {"method": "r²SCAN", "program": "our DFT code", "energy_above_hull_meV_per_atom": 48, "magnetic_order": "none"}, "notes_on_the_results": {"notes": ["Within 1.5 eV of the Fermi level the density of states, per eV and atom and averaged over about 0.1 eV, is highest (0.74) at −1.30 eV. Within 1.5 eV of the Fermi level it is lowest (0.39) at +0.60 eV.", "The remaining notes are on the crystal's structure and ground state.", "Learned potentials relaxed some other structures of this formula and put them higher, and DFT didn't calculate them, so one may still be lower."]}, "run_times": {"this_property": ["Our DFT code, r²SCAN single point with density of states (16 atoms, 180 k-points, 880-point k-mesh for the density of states): 88 s on 16 vCPUs (Intel Xeon)."]}}